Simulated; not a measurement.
{"formula": "MoNi3", "space_group": "Pmmn", "property": "optical response and colour of a metal", "method": {"name": "r²SCAN", "program": "dft", "known_error": "In our tests on 21 metals, its reflectance near 633 nm missed the measured one by 4 percentage points in the median, but by 19 to 28 in copper, TiN and AuAl₂, and in an earlier test by 38 in VN."}, "notes": ["The spectrum is that of independent particles, without local fields or spin–orbit coupling. The free electrons' damping isn't calculated, but taken as 0.1 eV. The transitions between bands are smeared by 0.1 eV, and their lifetimes, which would smooth peaks and dips, are left out.", "A reflectance is a flat surface's at normal incidence, and the colour is that of its mirror reflection in daylight. They and ε are means over polarisations. The film is free-standing and has that mean ε, and the sunlight is AM1.5G. The sphere is far smaller than the wavelength, and a value for a range is a mean over photon energy.", "The lowest plasmon is taken as the first energy at which ε₁ rises through zero with an ε₂ under 2, or under 5 if that zero is sharp. The strongest peak of energy loss can lie far higher. Over 8 eV ε₁ often grazes zero, so the plasmon can be many eV wide, and another zero could have counted. Its energy hasn't been tested against measurement."], "caution": "The crystal's structure or ground state is in some doubt; see the notes after the results.", "values": {"unscreened_plasma_energy_of_free_electrons_eV": 3.89, "least_unscreened_plasma_energy_over_polarisations_eV": 2.37, "polarisation_of_plasmon_and_onset": "along b", "lowest_plasmon_eV": 9.83, "interband_onset_eV": null, "reflectance_percent": {"450 nm": 70, "550 nm": 65, "633 nm": 65, "650 nm": 65}, "permittivity_at_633_nm": {"ε1": 6.3, "ε2": 47}, "interband_ε2": {"0.5 eV": 34, "0.75 eV": 36, "1 eV": 53, "1.25 eV": 48, "1.5 eV": 50, "2 eV": 46, "3 eV": 27, "5 eV": 7.7}, "colour_CIELAB": {"L*": 85, "a*": 1, "b*": -3, "C*": 3}, "sunlight_absorbed_by_an_opaque_piece_percent": 35, "daylight_through_a_10_nm_film_percent": 8, "width_of_hyperbolic_range_eV": 0.0, "absorption_of_a_small_sphere_in_water_um2_per_um3": {"400 to 700 nm": 6.6, "700 to 1350 nm": 2.5}, "mean_interband_ε2_from_800_to_2500_nm": 45}, "structure": {"origin_choice": 2, "cell": {"a": 4.199, "b": 4.973, "c": 4.422}, "sites": [["Mo", "2a", 0.25, 0.25, 0.1543], ["Ni", "2b", 0.25, 0.75, 0.1667], ["Ni", "4e", 0.25, -0.0014, 0.6596]], "relaxed_in": "r²SCAN", "starting_structure": "a measured one from the Crystallography Open Database"}, "ground_state": {"method": "r²SCAN", "program": "dft", "energy_above_hull_meV_per_atom": 0, "magnetic_order": "none"}, "notes_on_the_results": {"notes": ["The free electrons' plasma energy is 3.89 eV (2.7 along a, 5.7 along b and 2.4 along c). The plasmon is given for light polarised along b, where the crystal conducts best. That polarisation's ε₁ first rises through zero at 1.18 eV, but with an ε₂ of 39 that is too damped to count as a plasmon. The lowest zero that is sharp, or has little loss, is the plasmon at 9.83 eV.", "Up to 8 eV, the mean ε₂ of the transitions between bands has local peaks of 54 at 1.1 eV and 5.3 at 7.2 eV. For light polarised along b, the ε₂ of the transitions between bands is already over 1 at 0.3 eV, the lowest energy that is looked at, so no onset is given. A clear window, in which it stays under 1 just above the plasmon, is looked for only where the plasmon lies under 5 eV.", "At 633 nm, depending on the polarisation, it reflects 63% along a, 65% along b and 66% along c, a contrast of 4 points by the unrounded values.", "The absorption of a small sphere of it in water has no strong, clear peak between 0.5 and 5 eV, but rises to 50 μm² per μm³ by 5 eV. The sphere's plasmon needs ε₁ near −3.5 and a small ε₂.", "From 0.3 eV, the lowest energy that is looked at, to 1.17 eV, ε₁ is negative for one polarisation and positive for another, and that is the widest of several such stretches. But to count as hyperbolic it has to be larger in size than ε₂ in both, and no such range is 0.05 eV wide. Within that stretch it comes nearest at 0.50 eV, where ε is 32 + 33i along a, −70 + 73i along b and 26 + 32i along c.", "The remaining notes are on the crystal's structure and ground state.", "Learned potentials relaxed some other structures of this formula and put them higher, and DFT didn't calculate them, so one may still be lower."]}, "run_times": {"this_property": ["r²SCAN single point with independent-particle optics (8 atoms, 672 k-points, 71 empty bands): 38 min on 4 vCPUs (AMD EPYC)."]}}